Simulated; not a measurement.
{"formula": "Nb4V2Si5", "space_group": "Ibam", "property": "surface energy and work function", "of": {"face": "(0 1 0)", "terminations": ["Si, with NbSi at 1.08 Å beneath it as cut", "NbSi, with Nb at 1.28 Å beneath it as cut"]}, "method": {"name": "r²SCAN on a slab", "program": "dft", "known_error": "In our r²SCAN tests, work functions were 0.2 eV too low on average and up to 0.7 (37 faces of 16 crystals), and five elements' mean surface energies within 21% of measurement; compounds' are untested."}, "notes": ["The surface stress is rough: in our test on one face of a metal, it went from 0.8 to 1.9 N/m with the mesh and the thickness.", "The cut breaks 30.6 Nb–Si (2.50 to 2.81 Å), 10.2 Nb–Nb (3.26 Å) and 5.1 Si–Si (2.56 Å) bonds per nm², for the two new faces together.", "The slab's two sides differ, so its energy and stress are their means, and any pair of numbers is in the order of the terminations.", "The slab is bare and stoichiometric. A learned potential (PET-OMat) chose its cut and starting positions, from which r²SCAN relaxed it, with its middle held. A reconstruction may have been missed, and no other thickness was tried."], "structure": {"cell": {"a": 7.859, "b": 16.395, "c": 4.986}, "sites": [["Nb", "8j", 0.1143, 0.1436, 0], ["Nb", "8j", 0.2453, 0.4359, 0], ["V", "8g", 0, 0.3088, 0.25], ["Si", "4a", 0, 0, 0.25], ["Si", "8j", 0.0831, 0.5671, 0], ["Si", "8j", 0.2055, 0.7826, 0]], "relaxed_in": "r²SCAN", "starting_structure": "a calculated one from the Materials Project", "slab": {"atoms": 44, "thickness_A": 16.4, "surface_cell": {"a": 4.99, "b": 7.86, "gamma": 90.0}}}, "values": {"mean_surface_energy_J_per_m2": 2.17, "work_function_eV": [4.73, 3.79], "mean_tensile_surface_stress_averaged_over_directions_N_per_m": 4.7, "outer_atoms_move_out_from_slab_middle_A": [{"Si": -0.2}, {"Si": 0.12, "Nb": -0.07}]}, "ground_state": {"method": "r²SCAN", "program": "dft", "energy_above_hull_meV_per_atom": 0, "magnetic_order": "none"}, "notes_on_the_results": {"notes": ["Another cut of this face gives 2.15 J/m²."]}, "run_times": {"this_property": ["The learned potential PET-OMat, first guess at the structure, which DFT may not use (22 atoms): 13 s on 4 vCPUs (AMD EPYC).", "The learned potential PET-OMat, screening and relaxations of candidate slabs, 3 runs (at most 112 atoms): from 39 s (1 face) to 5.5 min (15 faces) on 16 vCPUs, summing to 7.4 min.", "r²SCAN relaxation in a fixed cell, 4 runs (cell with vacuum): from 43 s (44 atoms, 40 k-points, 5 steps) to 1.9 min (66 atoms, 20 k-points, 8 steps) on 16 vCPUs (AMD EPYC), summing to 4.7 min.", "r²SCAN single point, 8 runs: from 48 s (44 atoms, 66 k-points, cell with vacuum) to 1.7 min (66 atoms, 42 k-points, cell with vacuum) on 16 vCPUs (AMD EPYC), summing to 8.9 min.", "Together these used 5.6 vCPU-hours.", "These runs were for 4 cuts of its faces together."]}}